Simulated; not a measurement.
{"formula": "GdAuSnTe3", "space_group": "Cmcm", "property": "electric field gradients and quadrupole couplings", "method": {"name": "r²SCAN+rVV10", "program": "dft", "known_error": "These runs use the DFT code's usual PAW data, as the ground state did."}, "notes": ["The gradients are for atoms at rest. Vzz is the tensor's principal value of largest size. A coupling is the size of eQVzz/h, for the isotope's tabulated quadrupole moment Q (Stone, IAEA, INDC(NDS)-0833, 2021). A site's number counts its element's sites in the structure's order.", "Spin–orbit coupling is left out, which can move the gradients at and beside Gd, Au, Sn and Te. In our tests it moved some heavy elements' by next to nothing, and Bi's in Bi₂Se₃ by over half.", "The gradient at Gd is less sure than the known error says: in our tests on three metals, Gd's was 0.4 to 1.6 times the measured one.", "The gradients are those of the magnetic state, whose order, uneven filling of the orbitals or slight distortion can give a site a gradient or an asymmetry that the structure's symmetry forbids. Where it makes a site's atoms differ, the largest is given. An NQR line leaves out the hyperfine field of that order, which would split it.", "The remaining notes are on the crystal's structure and ground state.", "Without spin–orbit coupling, a narrow gap in r²SCAN+rVV10 of a compound of Sb, Te, Hg or Tl can be too wide as well as too narrow.", "r²SCAN+rVV10 can choose the wrong magnetic order, or give one to a crystal that really has none."], "caution": "The crystal's structure or ground state is in some doubt; see the notes after the results.", "values": {"sites": {"Gd": {"Vzz_1e21_V_per_m2": -7.02, "asymmetry": 0.43, "isotope": "155Gd", "quadrupole_coupling_size_MHz": 216, "highest_NQR_line_MHz": 111}, "Au": {"Vzz_1e21_V_per_m2": 4.47, "asymmetry": 0.51, "Vzz_axis": "along a", "isotope": "197Au", "quadrupole_coupling_size_MHz": 59.1, "highest_NQR_line_MHz": 30.8}, "Sn": {"Vzz_1e21_V_per_m2": 4.86, "asymmetry": 0.48}, "Te1": {"Vzz_1e21_V_per_m2": -30.0, "asymmetry": 0.01}, "Te2": {"Vzz_1e21_V_per_m2": 18.2, "asymmetry": 0.09}}}, "structure": {"cell": {"a": 4.265, "b": 14.682, "c": 11.112}, "sites": [["Gd", "4a", 0, 0, 0], ["Au", "4c", 0, 0.4728, 0.25], ["Sn", "4c", 0, 0.7762, 0.25], ["Te", "4c", 0, 0.0963, 0.25], ["Te", "8f", 0, 0.3512, 0.0592]], "relaxed_in": "r²SCAN+rVV10", "starting_structure": "a calculated one from the Open Quantum Materials Database"}, "ground_state": {"method": "r²SCAN+rVV10", "program": "dft", "energy_above_hull_meV_per_atom": 60, "magnetic_order": "antiferromagnetic", "kind_of_order_is_decided_in_this_method": false}, "notes_on_the_results": {"notes": ["By Löwdin's projections in the DFT code, Au's d orbitals hold 9.73 electrons, and dxy + dx²−y² − (dxz + dyz)/2 − dz² is −0.01, with z along the axis of Vzz. These counts move charge from anions to cations, so they compare only between sites with like neighbours, and to about 0.03 electron. A positive imbalance makes Vzz more positive, but uneven p orbitals, which aren't counted, often outweigh it.", "The gradient at Au is less sure than the known error says. Those of linear gold(I) were 11 to 38% too small, and those of square-planar gold(III) up to 1.9 mm/s off, most of all where the measured one is near zero.", "The remaining notes are on the crystal's structure and ground state.", "The magnetic order is undecided, since the lowest states are too close to rank with confidence."]}, "run_times": {"this_property": ["r²SCAN+rVV10 single point with electric field gradients (24 atoms, 264 k-points, spin-polarised): 2.4 min on 16 vCPUs (Intel Xeon).", "r²SCAN+rVV10 single point with electric field gradients on a coarser k-mesh as a check (24 atoms, 144 k-points, spin-polarised): 2.6 min on 16 vCPUs (Intel Xeon).", "r²SCAN+rVV10 single point (24 atoms, 144 k-points, spin-polarised): 3.3 min on 16 vCPUs (Intel Xeon).", "Together these used 2.2 vCPU-hours."]}}